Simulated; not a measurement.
{"formula": "Li2Fe2TiO5", "space_group": "P1", "property": "orbital make-up of the electronic states", "method": {"name": "r²SCAN+U (U = 2.5 eV on Fe and 1.4 eV on Ti), with Löwdin's projections of the states", "program": "our DFT code", "known_error": "In our tests on eleven compounds of Cr to Ni, VASP's U, which acts on other orbitals than our DFT code's, gave the d states 1 to 9 points more of the valence edge, in one made the lowest empty state another band's, and moved the d states' centre up by up to 0.4 eV and the anion's p down by up to 0.6 in the five where those were compared, while another choice of orbitals often changes a share by 10 to 60% of itself."}, "notes": ["Our DFT code projects the states on free atoms' orbitals, made orthogonal by Löwdin's method, and our own script averages over energy, so counts and shares are approximate.", "A shell's centre is the mean energy of the middle 80% of its filled states, over all its element's atoms, and its marks are the means around their 10% and 90% points. Its count includes its share of the bonds, so a formally empty shell has one too.", "What a shell has below the lowest energy that is counted, as in the 2s bands of N, O and F, is left out, so its count can be short.", "Energies are from the valence-band top, and states are counted down to −12 eV. A shell may have gaps between its marks, so its centre is a mean and needn't be a level. Weight in a distant band can pull a mark far out, and the centre too.", "The U lowers the filled states of the shell that it acts on and raises the empty ones, so these figures depend on its size.", "The shares of the highest filled and the lowest empty state are means over any states that are degenerate with them. Those within 0.3 eV can differ, since a flatter band nearby can outweigh that state.", "The rest of the states lies in shells that aren't named, such as most elements' outer s, or in no orbital, as between the atoms. Most metals' empty p shells aren't projected on, so their neighbours' counts and shares take in part of that weight.", "The remaining notes are on the crystal's structure and ground state.", "In our tests on oxides, the gap in r²SCAN with a U missed measured ones by 0.5 eV on average, and was about as often too wide as too narrow.", "r²SCAN+U can choose the wrong magnetic order, or give one to a crystal that really has none."], "caution": "The crystal's structure or ground state is in some doubt; see the notes after the results.", "values": {"filled_shells": {"Fe 3d": {"electrons_per_atom": 6.2, "centre_eV": -3.73, "lower_mark_eV": -6.4, "upper_mark_eV": -0.5}, "Ti 3d": {"electrons_per_atom": 2.0, "centre_eV": -4.9, "lower_mark_eV": -6.4, "upper_mark_eV": -2.3}, "O 2p": {"electrons_per_atom": 5.2, "centre_eV": -4.15, "lower_mark_eV": -6.3, "upper_mark_eV": -1.9}}, "shares_within_0.3_eV_of_the_valence_band_top_percent": {"Fe 3d": 84, "O 2p": 13, "Ti 3d": 2, "the rest": 1}, "shares_within_0.3_eV_of_the_conduction_band_bottom_percent": {"Ti 3d": 80, "O 2p": 10, "Fe 3d": 8, "the rest": 3}, "shares_of_the_highest_filled_state_percent": {"Fe 3d": 86, "O 2p": 11, "Ti 3d": 1, "the rest": 1}, "shares_of_the_lowest_empty_state_percent": {"Ti 3d": 84, "O 2p": 7, "Fe 3d": 7, "the rest": 2}}, "structure": {"cell": {"a": 5.14, "b": 5.15, "c": 7.836, "alpha": 71.06, "beta": 83.71, "gamma": 69.97}, "sites": [["Li", "1a", 0, 0, 0], ["Li", "1a", -0.0018, 0.1966, 0.6083], ["Li", "1a", 0.4942, 0.2634, 0.4159], ["Li", "1a", 0.5137, 0.6842, 0.6094], ["Fe", "1a", 0.0293, 0.6054, 0.8053], ["Fe", "1a", 0.5087, 0.485, 0.0158], ["Fe", "1a", 0.502, 0.8801, 0.2178], ["Fe", "1a", 0.9947, 0.3859, 0.212], ["Ti", "1a", 0.0161, 0.7806, 0.4151], ["Ti", "1a", 0.5089, 0.0881, 0.7977], ["O", "1a", 0.2313, 0.0126, 0.4196], ["O", "1a", 0.2444, 0.6218, 0.2252], ["O", "1a", 0.258, 0.4293, 0.609], ["O", "1a", 0.2693, 0.2171, 1.0021], ["O", "1a", 0.2673, 0.8551, 0.8097], ["O", "1a", 0.7249, 0.3254, 0.8149], ["O", "1a", 0.7484, 0.7609, 0.9935], ["O", "1a", 0.7484, 0.9437, 0.6118], ["O", "1a", 0.7757, 0.1181, 0.2283], ["O", "1a", 0.7692, 0.5698, 0.4129]], "relaxed_in": "r²SCAN+U (U = 2.5 eV on Fe and 1.4 eV on Ti)", "starting_structure": "a calculated one from the Materials Project"}, "ground_state": {"method": "r²SCAN+U", "program": "our DFT code", "energy_above_hull_meV_per_atom": 45, "magnetic_order": "antiferromagnetic"}, "notes_on_the_results": {"notes": ["The remaining notes are on the crystal's structure and ground state.", "Another structure of this formula, one from the Materials Project in space group P1 too but with its atoms arranged differently, lies 13 meV per atom below the crystal.", "The lowest calculated mixture of competing phases rests on the fitted energy of Fe, with which that metal's compounds are usually off by 0.1 eV for each of its atoms, and seldom by over 0.3. Alloys and other metal-rich compounds of Fe are left out in r²SCAN+U, and one of them might lower the mixture.", "The electrons with a U may settle in several states, and this is the lowest that a search found in this cell."]}, "run_times": {"this_property": ["Our DFT code, r²SCAN+U single point with density of states (40 atoms, 60 k-points, 560-point k-mesh for the density of states, spin-polarised): 19 min on 16 vCPUs (Intel Xeon)."]}}